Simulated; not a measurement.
{"material": "amorphous Ge₃₉Sb₂₇Te₃₄", "family": "infrared chalcogenide glasses", "design": {"base": "Te", "second": "Ge", "second_percent": 39, "third": "Sb", "third_percent": 27, "fourth": null, "fourth_percent": 0}, "nominal_atomic_percent": {"Ge": 39.0, "Sb": 27.0, "Te": 34.0}, "method": "One cell of this glass, which learned potentials quenched from the melt and DFT then relaxed. One cell's values scatter about the glass's. The melts were cooled under a load, which was chosen to bring six trial glasses near their measured densities. So fast a quench leaves more disorder than a real glass has, and the composition may really crystallise or unmix. VASP then calculated the cells in r²SCAN+rVV10 at one k-point, without spin. A cell counts as relaxed if no force is over 0.15 eV/Å. A learned potential proposes how the ions follow a strain or a field, and directions in which it slides are pinned. That can leave one cell's modulus a fifth too high. The moduli are Voigt's averages, an upper bound. Neighbours are counted within 0.4 Å of the sum of their covalent radii but not across four-membered rings, and their means are over the atoms. The mean bond length averages each kind of bond's median. The formation energy is from the elements' crystals and molecules, whose runs had their own cutoff and k-meshes, with no correction. The electrons' responses are plain r²SCAN's. The spectrum is of independent electrons on a finer mesh, with the empty bands raised by HSE06's shift. Tauc's line is fitted where α is 100,000 to 400,000 per cm. The index is at 1550 nm, from that spectrum alone. The index leaves out the defects' absorption, below the Tauc gap or under 0.25 eV in r²SCAN. A nearly gapless cell's index can be a fifth from the others'.", "check_against_measurements": {"summary": "Against measurements on chalcogenide films and glasses, this method's mean error, and its root-mean-square error in a change, were: density 3% low and 4% (32 cases, and 1 with no value); Young's modulus 14% low and 20% (32 cases); index 7% high and 11% (18 cases); dielectric constant κ 4% high and 24% (8 cases, and 2 with no value); Tauc gap 22% low and 29% (27 cases). Over amorphous materials of all sorts, they were 1% high and 2% for 50 bond lengths, and 1% high and 13% for 53 coordination numbers. Between like materials the Tauc gap did no better than predicting no change. There were too few cases to judge dielectric constant κ. No formation energy or thermal conductivity was compared.", "properties": {"density": {"bar": "met", "least_change_taken_as_resolved": "10%"}, "Young's modulus": {"bar": "missed, with an error in a change of 20%, against a bar of 13% and 44% for predicting no change", "least_change_taken_as_resolved": "22%"}, "refractive index": {"bar": "missed, with an error in a change of 11%, against a bar of 3.5% and 22% for predicting no change", "least_change_taken_as_resolved": "13%"}, "mean bond length": {"bar": "missed, with an error in a change of 2.7% among films, against a bar of 2% and 22% for predicting no change", "least_change_taken_as_resolved": "4%"}, "mean coordination number": {"bar": "missed, with an error in a change of 13% (15% among films), against a bar of 10% and 69% for predicting no change", "least_change_taken_as_resolved": "17%"}}, "failed": {"Tauc gap, between like materials": "an error in a change of 29%, against a bar of 9% and 24% for predicting no change"}}, "atoms_in_the_cell": {"Ge": 40, "Sb": 28, "Te": 35}, "density_g_per_cm3": 5.704, "youngs_modulus_gpa": 29.94, "mean_coordination": 3.146, "mean_bond_length_angstrom": 2.71, "formation_energy_ev_per_atom": 0.095, "refractive_index": 5.107, "bulk_modulus_gpa": 23.543, "shear_modulus_gpa": 11.622, "hse06_gap_between_levels_at_gamma_ev": 0.329, "failures": ["It gave no response to a field. Its gap in r²SCAN is under 0.25 eV, which is too narrow for a finite field."], "structure_from_the_learned_potential": {"cubic_cell_side_angstrom": 14.67, "positions_angstrom": {"Ge": [[14.081, 4.538, 7.745], [0.786, 9.659, 2.998], [12.502, 9.284, 0.648], [6.995, 12.367, 6.26], [14.108, 6.133, 2.584], [7.305, 0.203, 6.826], [14.282, 3.686, 2.481], [0.028, 13.248, 1.18], [13.64, 7.044, 0.314], [2.115, 10.928, 4.754], [3.925, 13.817, 7.723], [3.129, 4.45, 4.869], [4.318, 10.287, 11.416], [10.837, 1.675, 6.894], [2.897, 4.034, 0.922], [7.34, 10.706, 8.143], [1.53, 7.3, 3.123], [8.806, 1.618, 8.462], [12.208, 2.665, 3.309], [8.39, 5.697, 12.726], [8.259, 0.304, 0.941], [8.959, 9.366, 11.387], [14.522, 8.597, 11.377], [9.069, 8.483, 5.771], [1.478, 3.263, 13.698], [10.797, 8.365, 12.614], [6.174, 11.537, 10.234], [12.972, 0.337, 7.002], [0.966, 10.346, 7.3], [8.018, 11.567, 11.867], [9.748, 13.597, 2.478], [4.992, 3.713, 14.282], [8.349, 3.093, 3.782], [7.716, 10.775, 2.953], [12.503, 1.092, 14.543], [1.345, 9.874, 9.849], [8.816, 10.346, 0.793], [4.12, 11.192, 3.114], [7.013, 11.038, 13.995], [13.98, 3.049, 0.144]], "Sb": [[12.277, 0.082, 2.36], [12.12, 4.982, 14.155], [11.167, 5.956, 11.556], [11.109, 8.107, 7.442], [5.125, 1.456, 12.847], [8.502, 0.885, 12.994], [4.231, 3.26, 7.03], [10.068, 13.24, 12.235], [0.635, 10.624, 0.522], [3.333, 11.646, 0.544], [4.916, 9.432, 13.888], [13.119, 13.036, 5.134], [12.254, 7.019, 4.462], [2.737, 7.075, 5.468], [2.464, 14.516, 1.02], [6.971, 6.019, 8.86], [13.574, 1.549, 10.897], [4.966, 3.35, 10.656], [2.024, 2.656, 3.086], [10.048, 7.99, 0.499], [1.112, 7.21, 13.345], [2.278, 0.829, 12.945], [1.522, 1.54, 9.391], [10.973, 2.246, 12.745], [4.84, 0.742, 5.729], [12.89, 13.815, 9.394], [0.157, 4.79, 11.938], [3.512, 6.586, 1.445]], "Te": [[9.426, 10.977, 4.928], [0.338, 2.058, 6.801], [6.22, 12.905, 3.563], [6.911, 7.751, 11.649], [9.41, 6.933, 3.714], [12.808, 9.628, 3.435], [6.504, 1.807, 2.207], [1.425, 13.431, 8.317], [10.21, 3.308, 1.76], [9.996, 13.933, 9.203], [3.483, 8.339, 9.882], [6.873, 4.147, 6.659], [7.791, 3.84, 10.836], [13.057, 11.062, 7.22], [4.209, 5.408, 12.369], [4.468, 11.441, 6.891], [13.23, 6.957, 9.822], [1.151, 13.362, 4.342], [2.146, 11.714, 11.587], [5.601, 14.057, 9.791], [1.642, 4.621, 9.486], [5.716, 9.073, 3.075], [9.16, 0.65, 4.848], [12.167, 3.292, 9.232], [9.894, 10.151, 9.052], [6.198, 13.344, 0.207], [7.269, 4.82, 0.29], [0.332, 7.744, 6.777], [9.749, 5.811, 8.393], [12.64, 10.19, 12.243], [11.511, 3.829, 5.553], [13.749, 13.809, 13.365], [5.142, 5.409, 3.493], [6.654, 8.435, 6.924], [10.674, 12.097, 0.306]]}}, "structure_relaxed_by_dft": {"cubic_cell_side_angstrom": 14.641, "positions_angstrom": {"Ge": [[13.985, 4.641, 7.732], [0.749, 9.664, 3.044], [12.443, 9.236, 0.708], [7.006, 12.343, 6.202], [14.089, 6.081, 2.669], [7.313, 0.208, 6.718], [14.255, 3.65, 2.602], [14.554, 13.061, 1.203], [13.491, 6.937, 0.427], [2.168, 10.867, 4.813], [3.953, 13.846, 7.717], [3.144, 4.429, 4.833], [4.205, 10.384, 11.364], [10.892, 1.772, 7.022], [2.851, 4.093, 0.905], [7.375, 10.752, 8.142], [1.507, 7.31, 3.175], [8.769, 1.513, 8.458], [12.058, 2.741, 3.305], [8.188, 5.735, 12.587], [8.29, 0.327, 0.893], [8.83, 9.364, 11.351], [14.432, 8.439, 11.459], [9.134, 8.518, 5.718], [1.48, 3.189, 13.683], [10.675, 8.374, 12.602], [6.062, 11.635, 10.14], [12.969, 0.378, 6.832], [0.815, 10.239, 7.291], [7.937, 11.595, 11.8], [9.658, 13.596, 2.555], [4.966, 3.882, 14.279], [8.394, 3.168, 3.708], [7.768, 10.77, 2.957], [12.487, 1.026, 14.613], [1.195, 9.722, 9.866], [8.845, 10.322, 0.798], [4.175, 11.062, 3.179], [7.049, 11.019, 13.96], [14.019, 2.933, 0.266]], "Sb": [[12.198, 0.131, 2.559], [12.272, 4.8, 13.934], [10.948, 5.946, 11.5], [11.192, 8.208, 7.437], [5.196, 1.506, 13.085], [8.594, 0.763, 12.852], [4.367, 3.239, 6.93], [10.146, 13.062, 12.172], [0.607, 10.451, 0.501], [3.309, 11.449, 0.666], [4.934, 9.431, 13.776], [13.204, 13.058, 4.919], [12.359, 6.997, 4.577], [2.795, 7.052, 5.484], [2.434, 14.272, 1.085], [6.941, 5.958, 8.677], [13.665, 1.513, 10.817], [4.872, 3.066, 10.685], [2.072, 2.639, 3.069], [10.026, 7.937, 0.542], [1.031, 7.027, 13.384], [2.376, 0.752, 12.978], [1.608, 1.725, 9.27], [11.065, 2.204, 12.706], [4.82, 0.718, 5.64], [13.069, 13.727, 9.185], [0.066, 4.642, 11.886], [3.376, 6.678, 1.379]], "Te": [[9.515, 11.04, 4.88], [0.359, 2.114, 6.661], [6.213, 12.865, 3.501], [6.77, 7.72, 11.384], [9.455, 6.866, 3.729], [12.73, 9.614, 3.464], [6.531, 1.92, 2.104], [1.645, 13.421, 8.864], [10.246, 3.648, 1.629], [10.061, 13.849, 9.169], [3.475, 8.393, 9.817], [6.961, 4.193, 6.32], [7.687, 3.729, 10.805], [12.919, 11.036, 7.199], [4.069, 5.311, 12.191], [4.472, 11.426, 6.935], [13.123, 6.877, 9.837], [1.352, 13.416, 4.631], [1.839, 11.437, 11.846], [5.697, 14.21, 9.71], [1.589, 4.767, 9.361], [5.835, 8.998, 3.106], [9.175, 0.709, 4.796], [12.119, 3.208, 9.207], [9.912, 10.185, 9.074], [6.239, 13.338, 0.209], [7.038, 5.349, 0.3], [0.282, 7.606, 6.669], [9.753, 5.912, 8.495], [12.596, 10.139, 12.166], [11.273, 3.931, 5.53], [13.686, 13.726, 13.386], [5.088, 5.495, 3.393], [6.72, 8.438, 6.889], [10.695, 12.105, 0.352]]}}, "run_times": ["melt and quench on a learned NEP in LAMMPS, and an anneal on PET-MAD-S 1.6, 6 runs (97 to 103 atoms): 801 to 1,514 s each on 4 vCPUs (AMD EPYC, Intel Xeon).", "r²SCAN+rVV10 relaxation in VASP, 6 runs (97 to 103 atoms): 591 to 2,098 s each on 16 vCPUs (AMD EPYC).", "a step, with no result, 4 runs: 130 to 212 s each on 16 vCPUs (AMD EPYC, Intel Xeon).", "r²SCAN+rVV10 elastic constants in VASP, 6 runs (97 to 103 atoms): 706 to 1,832 s each on 16 vCPUs (AMD EPYC, Intel Xeon).", "HSE06 levels in VASP, 4 runs (97 to 103 atoms): 156 to 372 s each on 16 vCPUs (AMD EPYC).", "r²SCAN optical spectrum in VASP, 4 runs (97 to 103 atoms): 479 to 891 s each on 16 vCPUs (AMD EPYC)."]}